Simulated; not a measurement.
{"formula": "LaNi5Zn7", "space_group": "Imm2", "property": "plasma frequency and Fermi velocity", "method": {"name": "r²SCAN", "program": "The DFT code and BoltzTraP2 26.3.1", "known_error": "In our tests on 28 metals, its plasma frequencies missed the measured ones by 13% in the median and were mostly too high, most of all in the magnets Fe and FeSn, at 1.7 and 2.6 times the measured."}, "notes": ["BoltzTraP2 interpolated the bands from 4508 irreducible k-points. The sums over the Fermi surface are at 300 K, without spin–orbit coupling. The plasma frequency is Drude's, unscreened. All electrons are taken to have one mean free path λ, which isn't calculated. Correlations that make electrons heavier are left out."], "values": {"plasma_frequency_eV": 3.73, "rms_fermi_velocity_1e5_m_per_s": 4.42, "resistivity_times_mean_free_path_1e-16_ohm_m2": 16.8, "lowest_plasma_frequency_eV": 2.4, "highest_plasma_frequency_eV": 4.89, "resistivity_times_mean_free_path_along_best_axis_1e-16_ohm_m2": 10.3, "resistivity_times_mean_free_path_along_worst_axis_1e-16_ohm_m2": 33.9}, "structure": {"cell": {"a": 4.965, "b": 8.571, "c": 8.485}, "sites": [["La", "2a", 0, 0, 0], ["Ni", "2b", 0, 0.5, 0.2851], ["Ni", "8e", 0.2486, 0.2508, 0.765], ["Zn", "2a", 0, 0, 0.3548], ["Zn", "2a", 0, 0, 0.6599], ["Zn", "2b", 0, 0.5, 0.7474], ["Zn", "4d", 0, 0.2772, 0.5116], ["Zn", "4d", 0, 0.3514, 0.0265]], "relaxed_in": "r²SCAN", "starting_structure": "a calculated one from the Alexandria database"}, "ground_state": {"method": "r²SCAN", "program": "dft", "energy_above_hull_meV_per_atom": 43, "magnetic_order": "none"}, "notes_on_the_results": {"notes": ["The plasma frequency is 4.89 eV along c, 3.49 along b and 2.40 along a, with a root mean square of 3.73. On their own k-mesh, these sums have 0.38 states per eV and atom at the Fermi level.", "The resistivity times λ is 10.3 × 10⁻¹⁶ Ω m² along c, 19.4 along b and 33.9 along a, with a harmonic mean of 16.8."]}, "run_times": {"this_property": ["r²SCAN single point with band energies, 13 runs (13 atoms, 256 k-points): from 15 s (bands at 72 k-points) to 1.8 min (bands at 1,127 k-points) on 16 vCPUs (AMD EPYC), summing to 13 min.", "BoltzTraP2, band interpolation and Boltzmann transport, 4 runs (13 atoms, 7 bands): from 3 s (72 irreducible k-points) to 12 s (1,408 irreducible k-points) on 4 vCPUs (Intel Xeon), summing to 24 s.", "BoltzTraP2, band interpolation and Boltzmann transport (13 atoms, 7 bands, 4,508 irreducible k-points): 57 s on 32 vCPUs (Intel Xeon).", "Together these used 4.0 vCPU-hours."]}}